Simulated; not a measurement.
{"formula": "C12H12Cu3N8", "space_group": "P-1", "property": "magnetic ordering temperature, exchange couplings and magnons", "method": {"name": "r²SCAN+rVV10 fit to collinear orders' energies, with a classical Monte Carlo", "program": "The DFT code and UppASD 6.0.2", "known_error": "Our tests had too few crystals with such spins to give its error."}, "notes": ["These values belong to the calculated collinear order, which may well not be the real one, and another order would have others.", "The couplings are from the energies of collinear orders, with the relaxed crystal held. 14 runs were made, in cells of up to 70 atoms. The k-meshes have 16 to 18 points.", "The Curie–Weiss temperature is much rougher than an ordering temperature, and can have the wrong sign where couplings compete.", "With the same couplings, quantum spins S would have mean-field and Curie–Weiss temperatures (S + 1)/S times as large as these classical ones.", "An element's sites are numbered as they come in the structure.", "The remaining notes are on the crystal's structure and ground state.", "Without a U, the gap in r²SCAN+rVV10 of a compound with moments on an open d shell can be several times too narrow.", "r²SCAN+rVV10 can choose the wrong magnetic order, or give one to a crystal that really has none."], "caution": "Some of these results are doubtful; see the notes after them.", "structure": {"cell": {"a": 5.426, "b": 6.462, "c": 10.017, "alpha": 105.51, "beta": 89.34, "gamma": 90.46}, "sites": [["Cu", "1a", 0, 0, 0], ["Cu", "1c", 0, 0.5, 0], ["Cu", "1f", 0.5, 0, 0.5], ["C", "2i", 0.0467, 0.4205, 0.7025], ["C", "2i", 0.0708, 0.6952, 0.4141], ["C", "2i", 0.2195, 0.9525, 0.7384], ["C", "2i", 0.2817, 0.7248, 0.236], ["C", "2i", 0.453, 0.8039, 0.8592], ["C", "2i", 0.435, 0.213, 0.2668], ["N", "2i", 0.0888, 0.5979, 0.1839], ["N", "2i", 0.2336, 0.9105, 0.8622], ["N", "2i", 0.2782, 0.7884, 0.3748], ["N", "2i", 0.4155, 0.8819, 0.6574], ["H", "2i", 0.0234, 0.7146, 0.5213], ["H", "2i", 0.0668, 0.0339, 0.7078], ["H", "2i", 0.217, 0.5101, 0.7127], ["H", "2i", 0.2623, 0.287, 0.3065], ["H", "2i", 0.4238, 0.7703, 0.173], ["H", "2i", 0.4856, 0.253, 0.0551]], "relaxed_in": "r²SCAN+rVV10", "starting_structure": "a measured one from the Crystallography Open Database"}, "values": {"curie_temperature_K": null}, "ground_state": {"method": "r²SCAN+rVV10", "program": "dft", "energy_above_hull_meV_per_atom": 207, "magnetic_order": "ferromagnetic", "kind_of_order_is_decided_in_this_method": false}, "notes_on_the_results": {"notes": ["The fit is too poor for any of the figures below to be given as a value. Such a misfit comes from couplings of more than two spins, from orbitals that are filled differently in different orders, or from longer couplings than could be fitted.", "They are fitted to E = −Σ J e·e over pairs of unit vectors, so a positive J favours parallel spins. There are 4 couplings, out to 10.0 Å, which take in those of longer bonds. Of the couplings, 1 is too small to tell from none, and taken as none. The fit has no separate term for one bond within that reach. The fit misses the energies by 0.01 meV per spin, where those energies span 0.06 meV per spin. The spins are Cu3 1.0 μB, by the orders' net moments.", "The chief couplings in meV, each with the first atom's number of such neighbours: Cu3–Cu3 +0.01 (2 at 5.43 Å), +0.01 (2 at 8.41 Å), +0.01 (2 at 10.02 Å).", "All of one atom's couplings add up to: Cu3 +0.06 meV.", "In the model this order is stable against every small turn, so no spiral, canting or other order lies lower.", "In a classical Monte Carlo (UppASD) it orders at 0.16 K, against 0.22 K in mean field. The order's stiffness depends on distant couplings, which stand in for all longer ones, so the Monte Carlo's figure is rough. The Curie–Weiss temperature is +0.22 K.", "Magnons, by UppASD's linear spin-wave theory without anisotropy: their band is 0.22 meV wide, and the stiffness D of ħω = Dq² is 0.90 meV Å², the geometric mean of three principal values that run from 0.28 to 1.9. That is an exchange stiffness A of 0.00 pJ/m. But the long waves depend too much on distant couplings for that to be given as a value.", "The remaining notes are on the crystal's structure and ground state.", "Its volume ends 6% smaller than in the measured structure from which it began. The calculation leaves out thermal and zero-point expansion.", "The magnetic order is undecided, since the lowest states are too close to rank with confidence."]}, "run_times": {"this_property": ["r²SCAN+rVV10 single point, 14 runs (70 atoms, spin-polarised): from 18 s (18 k-points) to 28 s (16 k-points) on 16 vCPUs (AMD EPYC), summing to 4.9 min.", "UppASD, classical Heisenberg Monte Carlo temperature scan with the model's ground state and spin waves (1 spin and 3 couplings per cell, supercells of some thousands of spins): 34 s on 16 vCPUs (AMD EPYC).", "Together these used 88 vCPU-minutes."]}}